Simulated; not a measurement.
{"defect": "interstitial H", "place": "1.0 Å into the amorphous SiO₂ from interface 2, relaxed Si₀.₂₅Ge₀.₇₅(001) under SiO₂", "stack": "SiO₂ on relaxed Si₀.₂₅Ge₀.₇₅(001)", "series": ["interstitial H in a stack of SiO₂ on relaxed Si₀.₂₅Ge₀.₇₅(001), by its depth at interface 2, relaxed Si₀.₂₅Ge₀.₇₅(001) under SiO₂"], "model": "The clean cell has 212 atoms and is 11.2 × 11.2 Å in the plane. It repeats 18 Å of Si₀.₂₅Ge₀.₇₅ and 12 Å of amorphous SiO₂, with no vacuum. In the plane the Si₀.₂₅Ge₀.₇₅ has r²SCAN's lattice constant (a = 5.611 Å). The alloy is ordered, but its atoms that bond to the film's anions are all Si, and those that bear H are Ge. Its band edges are those of a 16-atom cell of another order, which in r²SCAN lay within 0.06 eV (about 10% of the gap) of the mean of six random 64-atom ones. The film is one small, fully bonded network of about 2.2 g/cm³, which stands in for the glass. The channel's atoms with one, two and three bonds to O number 5, 2 and 1 at interface 1, and 4, 3 and 2 at interface 2. The cell has the bonds of a model of SiO₂ on relaxed Si₀.₅Ge₀.₅(001). That is one of 48 networks that were annealed by switching bonds under a model of springs, with four H atoms on chosen sorts of site. The learned potential PET-MAD relaxed the lowest, and r²SCAN chose among eight for a low energy, a clean gap, a small field in the channel and a usual density. The cell was aged until 47 anneals and pushes with PET-MAD proposed nothing that r²SCAN put 0.01 eV lower. r²SCAN then relaxed its atoms and its period. A real interface has many local structures, and this is only one. The alloy's order has two planes of pure Ge and two of half Ge in turn, which a trend with depth will follow.", "method": "Plane-wave PAW DFT in our DFT code, with waves that fade out about a cutoff of 510 eV and end at 561, the one k-point (¼, ¼, ¼) and 0.01 eV of Gaussian smearing. The meta-GGA r²SCAN and the screened hybrid HSE06 each relaxed all the atoms, at a fixed lattice. The learned potential PET-MAD, which knows no charge, relaxed 74 starts near this site and proposed 32 forms. Rough neutral single points, and then the relaxed states' orbitals, suggested which charges could be stable with the Fermi level between about -1.6 and 2.5 eV on HSE06's scale below. No charge past ±4 was tried, nor past ±2 in a cell that differs from the clean one only by an O atom or an added H. r²SCAN relaxed the likeliest forms, and some that were built by rule, with the charge +1, 0 or −1. In each charge that it held, it also relaxed any new form among the lowest two that another learned potential found from those forms and 32 or more distortions. That search had two rounds, whose starts and forms are counted together, repeats included. The second had more and other distortions, and handed up to twice as many forms to r²SCAN. HSE06 relaxed the lowest of them and further starts, with the charge +1, 0 or −1. Each charge's lowest state was then solved again, in every functional, with a free spin and a search for lower electronic states. A charge counts only if it stays at the defect. Its periodic images are removed by this study's own solution of Komsa and Pasquarello's model, with a Gaussian charge and a fitted dipole between layers of calculated permittivity, lined up at the far atoms. As a check, HSE06 relaxed each state again in a cell of twice the area, without that search. A layer's band edges are calculated apart, in the same functional on a k-mesh, and lined up by the potential at its inner atoms. They are the bulk material's, and lack a thin layer's confinement, though a monolayer's are those of the lone sheet. A crystal's have r²SCAN's shift from spin–orbit coupling, which nothing else has, and a glass's lie in the tails of its bands. No energy has vibrations or temperature.", "known_errors": "Against 10 measured levels of dangling bonds at Si and SiC under SiO₂, HSE06 was 0.58 eV off on average (28% of the gap). That failed our check, as it did no better between like cases than predicting no change. On Si its +1/0 levels were on average 0.31 eV too low (28%), and its 0/−1 levels 0.13 eV too high (12%). On SiC those of a C adatom over a second-layer C, which may not be the measured centre, were 2.01 eV too high (62%). Against 46 measured levels of main-group defects in bulk crystals, placed in the middle of such stacks' channels, HSE06 gave a value for 43, and was 0.13 eV off on average (7% of the gap). That missed our marks, but beat predicting no change between like cases. Against 24 measured levels of transition metals placed likewise, HSE06 was 0.18 eV off on average (13% of the gap). That passed our check. Against 9 measured levels in insulators, which are less surely assigned, HSE06 gave a value for 7, and was 0.54 eV off on average (8% of the insulator's calculated gap), mostly too low. That missed our marks, but beat predicting no change between like cases. Against 36 measured valence offsets at insulators, HSE06 was 0.73 eV off on average (36% of their size), mostly too low. That missed our marks, but beat predicting no change between like cases. HSE06's isotropic hyperfine couplings were a median of 22% from 9 measured ones. That missed our marks, but beat predicting no change between like cases. This stack's HSE06 barrier for electrons from Si₀.₂₅Ge₀.₇₅ into amorphous SiO₂, as a mean over its interfaces, is 0.81 eV (26%) under one laboratory's measurement. A 4×4 k-mesh moved r²SCAN's formation energies of seven defects by up to 0.03 eV (about 1%) in a stack on Si that is 12 Å wide, and a Si vacancy's by 0.18 eV (about 5%) in one of 11 Å. The search for forms had one round unless the method says two, and it can miss a lower one, above all in a glass. After one round, a harder search put some charge over 0.1 eV lower in r²SCAN in 18 of 70 random defects, by 0.55 eV on average (19% of those formation energies) and up to 1.3. After two, a third round did so in 8 of 50 others, by 0.47 eV on average (23% of those formation energies) and up to 1.0. A state with fewer than two unpaired electrons had our DFT code's light search for lower electronic states, and its standard one lowered none of 180 such states. In 139 defects, VASP's r²SCAN levels on the same structures differed by 0.02 eV on average (0.8% of the first layer's HSE06 gap).", "notes": ["The defect may have further levels in its own layer's wider gap, since a charge whose orbital lies in the bands of Si₀.₂₅Ge₀.₇₅ can't be kept on it here.", "In charge −1 it lies 3.0 Å into the amorphous SiO₂ from interface 2, relaxed Si₀.₂₅Ge₀.₇₅(001) under SiO₂."], "conventions": "Edges, levels and orbitals count from each functional's own valence edge of Si₀.₂₅Ge₀.₇₅, where that layer comes nearest to the defect. A formation energy has the Fermi level there, and exchanges atoms with H₂ molecules. Atoms keep their numbers in the clean stack. The near atoms' places count from the defect's centre, with z across the layers. Each is at its periodic image nearest that, so a bond may cross the cell's edge. An IAO charge is an atom's charge in our DFT code's intrinsic atomic orbitals. A distortion includes any shift of whole layers against each other, which so small a cell can exaggerate.", "band_edges_eV": {"HSE06": {"Si₀.₂₅Ge₀.₇₅": {"valence": 0.0, "conduction": 0.83}, "amorphous SiO₂": {"valence": -4.38, "conduction": 3.09}}, "HISS": {"Si₀.₂₅Ge₀.₇₅": {"valence": 0.0, "conduction": 1.11}, "amorphous SiO₂": {"valence": -4.93, "conduction": 3.62}}, "TASK": {"Si₀.₂₅Ge₀.₇₅": {"valence": 0.0, "conduction": 0.82}, "amorphous SiO₂": {"valence": -4.14, "conduction": 4.36}}, "r²SCAN": {"Si₀.₂₅Ge₀.₇₅": {"valence": 0.0, "conduction": 0.48}, "amorphous SiO₂": {"valence": -3.74, "conduction": 2.62}}, "G₀W₀ from HSE06, in the bulk crystal, on HSE06's scale, with no like correction to the defect's levels": {"known_error": "G₀W₀'s edges aren't shown to be better than the hybrids'. It has no vertex terms or vibrations, its gap of Si is 1.41 eV, or 26% over the 1.12 measured at room temperature, and a start from r²SCAN made seven crystals' gaps 6 to 15% narrower.", "Si₀.₂₅Ge₀.₇₅": {"valence": -0.53, "conduction": 0.48}}}, "lowest held charges as the Fermi level rises through the gap of Si₀.₂₅Ge₀.₇₅": {"HSE06": ["+1", "−1"], "HISS": ["+1", "−1"], "TASK": ["+1", "−1"], "r²SCAN": ["+1", "−1"]}, "charge_transition_levels": [{"charges": "+1/0", "eV": {"HSE06": 0.57, "HISS": 0.76, "TASK": 0.36, "r²SCAN": 0.33}, "against Si₀.₂₅Ge₀.₇₅": {"in the gap": ["HSE06", "HISS", "TASK", "r²SCAN"]}, "in_HSE06": {"both_charges_can_be_the_lowest": false, "mass_weighted_distortion_angstrom_root_u": 4.7, "note": "The two charges differ in their bonds, so the distortion and any relaxation energy include that rebonding, which may have a barrier.", "from the edges of Si₀.₂₅Ge₀.₇₅, eV": {"over_valence": 0.57, "under_conduction": 0.26}, "from the edges of amorphous SiO₂, eV": {"over_valence": 4.95, "under_conduction": 2.52}, "at the fixed atoms of charge +1": {"vertical_level_eV": 0.95, "relaxation_energy_eV": 0.38}, "at the fixed atoms of charge 0": {"vertical_level_eV": 0.0, "relaxation_energy_eV": 0.57}, "eV in a cell of twice the area": 0.63}}, {"charges": "+1/−1", "eV": {"HSE06": 0.49, "HISS": 0.72, "TASK": 0.12, "r²SCAN": 0.25}, "against Si₀.₂₅Ge₀.₇₅": {"in the gap": ["HSE06", "HISS", "TASK", "r²SCAN"]}, "in_HSE06": {"both_charges_can_be_the_lowest": true, "mass_weighted_distortion_angstrom_root_u": 11.3, "note": "The two charges differ in their bonds, so the distortion and any relaxation energy include that rebonding, which may have a barrier.", "from the edges of Si₀.₂₅Ge₀.₇₅, eV": {"over_valence": 0.49, "under_conduction": 0.34}, "from the edges of amorphous SiO₂, eV": {"over_valence": 4.88, "under_conduction": 2.59}, "eV in a cell of twice the area": 0.52}}, {"charges": "0/−1", "eV": {"HSE06": 0.42, "HISS": 0.68, "TASK": -0.11, "r²SCAN": 0.17}, "against Si₀.₂₅Ge₀.₇₅": {"in the gap": ["HSE06", "HISS", "r²SCAN"], "under the valence edge": ["TASK"]}, "in_HSE06": {"both_charges_can_be_the_lowest": false, "mass_weighted_distortion_angstrom_root_u": 13.1, "note": "The two charges differ in their bonds, so the distortion and any relaxation energy include that rebonding, which may have a barrier.", "from the edges of Si₀.₂₅Ge₀.₇₅, eV": {"over_valence": 0.42, "under_conduction": 0.41}, "from the edges of amorphous SiO₂, eV": {"over_valence": 4.8, "under_conduction": 2.67}, "at the fixed atoms of charge 0": {"vertical_level_eV": 0.88, "relaxation_energy_eV": 0.46}, "eV in a cell of twice the area": 0.41}}], "U = E(q+1) + E(q−1) − 2E(q), in eV, by q": {"0": {"HSE06": -0.15, "HISS": -0.08, "TASK": -0.47, "r²SCAN": -0.17}}, "charge_states": [{"charge": "+1", "formation_energy_eV": {"HSE06": 0.95, "HISS": 0.82, "r²SCAN": 1.11}, "in_HSE06": {"net_spin_moment_mu_B": 0, "atoms": [{"atom": "H213", "bonds_angstrom": {"Si108": 1.526, "Ge3": 1.855}, "bond_angles_degrees": [125.0], "iao_charge": -0.15}, {"atom": "Ge3", "bonds_angstrom": {"H109": 1.536, "H213": 1.855, "Ge12": 2.422, "Ge11": 2.426}, "bond_angles_degrees": [82.9, 110.2, 110.4, 112.2, 113.6, 121.1], "iao_charge": 0.29, "iao_charge_in_the_clean_stack": -0.01}, {"atom": "Si108", "bonds_angstrom": {"H213": 1.526, "O211": 1.593, "O163": 1.599, "O172": 1.602}, "bond_angles_degrees": [103.1, 106.6, 108.7, 111.4, 112.2, 114.0], "iao_charge": 1.65, "iao_charge_in_the_clean_stack": 1.45}], "new_bonds_angstrom": {"Ge3–H213": 1.85, "Si108–H213": 1.53}, "broken_bonds_angstrom": {"Ge3–Si108": 3.0}, "largest_move_of_a_host_atom_angstrom": {"within 5 Å": 0.49, "beyond": 0.22}, "included_correction_for_periodic_images_eV": 0.05, "near_atoms_angstrom": {"H213": [0.0, 0.0, 0.15], "Si108": [-1.32, -0.66, -0.23], "Ge3": [0.5, 0.46, 1.88], "H109": [1.43, 1.44, 1.14], "O211": [-0.9, -1.67, -1.39], "O172": [-2.32, 0.48, -0.75], "O163": [-1.83, -1.44, 1.07], "O200": [-0.73, 2.48, -0.9], "Si136": [-2.31, 2.09, -0.89], "Ge12": [1.67, -1.37, 2.93], "Ge11": [-1.32, 1.6, 3.0], "O177": [1.54, 2.7, -2.17], "Si122": [0.07, 3.3, -2.06], "Si131": [-1.95, -2.74, -2.04], "O168": [3.09, -2.68, 0.12], "O207": [-3.09, 2.69, 0.38], "Si6": [-2.81, -2.54, 1.82]}}, "change of HSE06's formation energy in a cell of twice the area, eV": -0.02, "higher_forms_without_the_electronic_search": {"r²SCAN": [{"eV_higher": 0.56, "net_spin_moment_mu_B": 0, "new_bonds_angstrom": {"O148–H213": 1.0}}, {"eV_higher": 0.65, "net_spin_moment_mu_B": 0, "new_bonds_angstrom": {"O176–H213": 1.02}}, {"eV_higher": 0.87, "net_spin_moment_mu_B": 0, "new_bonds_angstrom": {"O176–H213": 1.01}}, {"eV_higher": 0.91, "net_spin_moment_mu_B": 0, "new_bonds_angstrom": {"O199–H213": 0.98}}, {"eV_higher": 1.32, "net_spin_moment_mu_B": 0, "new_bonds_angstrom": {"Si120–O197": 1.81, "O176–H213": 0.97}, "broken_bonds_angstrom": {"Si120–O176": 2.71}}]}}, {"charge": "0", "formation_energy_eV": {"HSE06": 1.52, "HISS": 1.58, "r²SCAN": 1.44}, "in_HSE06": {"net_spin_moment_mu_B": 1, "atoms": [{"atom": "H213", "bonds_angstrom": {"Si108": 1.457}, "iao_charge": -0.17}, {"atom": "Ge3", "bonds_angstrom": {"H109": 1.536, "Ge12": 2.409, "Ge11": 2.419}, "bond_angles_degrees": [119.1, 119.2, 119.6], "iao_charge": 0.09, "iao_charge_in_the_clean_stack": -0.01}, {"atom": "Si108", "bonds_angstrom": {"H213": 1.457, "O211": 1.608, "O163": 1.618, "O172": 1.629}, "bond_angles_degrees": [106.3, 108.7, 109.4, 110.4, 110.8, 111.0], "iao_charge": 1.56, "iao_charge_in_the_clean_stack": 1.45}], "new_bonds_angstrom": {"Si108–H213": 1.46}, "broken_bonds_angstrom": {"Ge3–Si108": 3.47}, "largest_move_of_a_host_atom_angstrom": {"within 5 Å": 0.91, "beyond": 0.38}, "hirshfeld_spins": {"Ge3": 0.39}, "hyperfine_couplings_MHz": [{"atom": "Ge3", "isotope": "Ge-73", "isotropic": -121.0, "principal_values": [-165.2, -99.3, -98.5]}, {"atom": "Ge25", "isotope": "Ge-73", "isotropic": -43.0, "principal_values": [-47.6, -40.8, -40.7]}, {"atom": "Ge19", "isotope": "Ge-73", "isotropic": -42.2, "principal_values": [-43.5, -43.0, -40.2]}, {"atom": "Ge20", "isotope": "Ge-73", "isotropic": -41.3, "principal_values": [-42.4, -41.9, -39.5]}], "localised_orbitals": [{"eV": -0.01, "spin": "up", "filling": 1.0, "share_on_the_near_atoms": 0.5, "largest_shares": {"Ge3": 0.29, "H109": 0.06, "Ge25": 0.05, "Ge11": 0.05}}, {"eV": 0.98, "spin": "down", "filling": 0.0, "share_on_the_near_atoms": 0.36, "largest_shares": {"Ge3": 0.2, "Ge25": 0.05, "Ge19": 0.04, "Ge11": 0.04}}], "included_correction_for_periodic_images_eV": 0.0, "near_atoms_angstrom": {"H213": [0.0, 0.0, 0.0], "Si108": [-1.28, -0.63, -0.31], "H109": [1.39, 1.34, 0.79], "Ge3": [0.82, 0.76, 2.09], "O211": [-0.99, -1.68, -1.49], "O163": [-1.83, -1.44, 0.98], "O172": [-2.37, 0.47, -0.81], "O200": [-0.76, 2.48, -0.92], "Si136": [-2.33, 2.08, -0.91], "Ge11": [-1.28, 1.6, 2.95], "Ge12": [1.68, -1.33, 2.92], "O177": [1.53, 2.7, -2.18], "Si122": [0.05, 3.31, -2.05], "Si131": [-2.01, -2.8, -2.05], "O168": [3.05, -2.68, 0.14], "O207": [-3.09, 2.69, 0.37], "Si6": [-2.78, -2.51, 1.78]}}, "change of HSE06's formation energy in a cell of twice the area, eV": 0.04, "higher_forms_without_the_electronic_search": {"r²SCAN": [{"eV_higher": 0.82, "net_spin_moment_mu_B": 1}]}}, {"charge": "−1", "formation_energy_eV": {"HSE06": 1.94, "HISS": 2.26, "r²SCAN": 1.61}, "in_HSE06": {"net_spin_moment_mu_B": 0, "atoms": [{"atom": "H213", "bonds_angstrom": {"Si136": 1.485}, "iao_charge": -0.2}], "new_bonds_angstrom": {"Si136–H213": 1.49}, "largest_move_of_a_host_atom_angstrom": {"within 5 Å": 0.81, "beyond": 0.51}, "included_correction_for_periodic_images_eV": 0.1, "near_atoms_angstrom": {"Si108": [-1.19, -0.7, 0.02], "Ge3": [0.44, 0.2, 1.42], "H109": [1.46, 1.23, 0.93], "O211": [-0.85, -1.56, -1.33], "O172": [-2.26, 0.44, -0.19], "O200": [-0.84, 2.2, -1.14], "O163": [-1.75, -1.83, 1.05], "Si136": [-2.52, 1.92, -1.1], "Ge11": [-1.18, 1.46, 2.81], "Ge12": [1.64, -1.37, 2.86], "O177": [1.5, 2.7, -2.15], "Si131": [-1.88, -2.66, -1.93], "Si122": [-0.03, 3.22, -2.08], "H213": [-3.31, 1.12, -2.07], "O207": [-3.18, 2.67, 0.25], "O168": [3.14, -2.77, 0.14], "Si6": [-2.85, -2.72, 1.82]}}, "change of HSE06's formation energy in a cell of twice the area, eV": 0.03, "higher_forms_without_the_electronic_search": {"HSE06": [{"eV_higher": 0.05, "net_spin_moment_mu_B": 0, "new_bonds_angstrom": {"Si108–H213": 1.44}, "broken_bonds_angstrom": {"Ge3–Si108": 3.83}}], "r²SCAN": [{"eV_higher": 0.09, "net_spin_moment_mu_B": 0, "new_bonds_angstrom": {"Si108–H213": 1.44}, "broken_bonds_angstrom": {"Ge3–Si108": 3.83}}, {"eV_higher": 0.16, "net_spin_moment_mu_B": 0, "new_bonds_angstrom": {"Si120–H213": 1.47}}, {"eV_higher": 0.28, "net_spin_moment_mu_B": 0, "new_bonds_angstrom": {"Si129–H213": 1.52}}, {"eV_higher": 0.45, "net_spin_moment_mu_B": 0, "new_bonds_angstrom": {"Si134–H213": 1.49}}, {"eV_higher": 0.8, "net_spin_moment_mu_B": 0, "new_bonds_angstrom": {"Si130–H213": 1.53}}, {"eV_higher": 1.0, "net_spin_moment_mu_B": 0, "new_bonds_angstrom": {"Si116–H213": 1.55}}]}}], "agreement_of_the_functionals": {"formation_energies_of_one_sign": "3 of 3"}, "run_times": ["r²SCAN relaxation in our DFT code, 25 runs (212 to 213 atoms): 55 to 856 s each on 16 vCPUs (AMD EPYC, AMD EPYC 9755, Intel Xeon).", "search of the defect's forms with the learned potential PET-MAD, 2 runs (213 atoms): 311 to 352 s each on 16 vCPUs (AMD EPYC).", "r²SCAN single point with a search for lower states in our DFT code, 4 runs (212 to 213 atoms): 140 to 205 s each on 16 vCPUs (AMD EPYC).", "r²SCAN rough single points on the proposed forms in our DFT code, 8 runs (213 atoms): 84 to 197 s each on 16 vCPUs (AMD EPYC, AMD EPYC 9755, Intel Xeon).", "relaxations with a learned potential, and not DFT, 6 runs (213 atoms): 8 to 13 s each on one shared H100.", "HSE06 relaxation in our DFT code, 4 runs (212 to 213 atoms): 328 to 524 s each on 16 vCPUs (AMD EPYC, AMD EPYC 9755, Intel Xeon 6975P-C).", "HSE06 single point with a search for lower states in our DFT code (212 atoms): 38 s on one H200.", "HSE06 relaxation in our DFT code (213 atoms): 395 s on 32 vCPUs (AMD EPYC).", "HSE06 single point with a search for lower states in our DFT code, 6 runs (213 atoms): 592 to 1,112 s each on 32 vCPUs (AMD EPYC).", "HISS single point with a search for lower states in our DFT code, 3 runs (213 atoms): 648 to 1,056 s each on 32 vCPUs (AMD EPYC, Intel Xeon).", "HISS single point with a search for lower states in our DFT code (212 atoms): 64 s on one H100.", "TASK single point with a search for lower states in our DFT code, 4 runs (212 to 213 atoms): 139 to 252 s each on 16 vCPUs (AMD EPYC).", "HSE06 relaxation in our DFT code (424 atoms): 44 s on one H200.", "HSE06 relaxation in our DFT code, 3 runs (425 atoms): 40 to 109 s each on one H100."]}